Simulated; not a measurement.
{"formula": "Ba2Pd4GaGe3", "space_group": "P-4m2", "property": "orbital make-up of the electronic states", "method": {"name": "r²SCAN, with Löwdin's projections of the states", "program": "our DFT code", "known_error": "In our tests on 61 crystals, our DFT code and VASP agreed within 0.05 eV on a centre and 1 point on a share nine times in ten, but another choice of orbitals often changes a share by 10 to 60% of itself, and typically moves a centre by 0.1 eV, or by 0.3 for an early metal's d and 0.7 for a metal's p."}, "notes": ["Our DFT code projects the states on free atoms' orbitals, made orthogonal by Löwdin's method, and our own script averages over energy, so counts and shares are approximate.", "A shell's centre is the mean energy of the middle 80% of its filled states, over all its element's atoms, and its marks are the means around their 10% and 90% points. Its count includes its share of the bonds, so a formally empty shell has one too.", "Energies are from the Fermi level, and states are counted down to −12 eV, or −17 for Ba 5p, Ga 4s, Ga 4p, Ge 4s and Ge 4p. A shell may have gaps between its marks, so its centre is a mean and needn't be a level. Weight in a distant band can pull a mark far out, and the centre too.", "Densities of states are of both spins, and are converged to about 5%, except beside narrow peaks and in dips. Those at the Fermi level are averaged over about 0.1 eV, so beside a steep edge they take in its tail.", "The rest of the states lies in shells that aren't named, such as most elements' outer s, or in no orbital, as between the atoms. Most metals' empty p shells aren't projected on, so their neighbours' counts and shares take in part of that weight.", "The empty d shell of Ba is projected on for the shares, and not for the counts.", "The d shell of Ba is wide enough to take in part of the neighbours' states, so its weight at the Fermi level can be too high.", "These states are calculated without spin–orbit coupling, which would split Ba 5p."], "values": {"filled_shells": {"Ba 5p": {"electrons_per_atom": 5.9, "centre_eV": -13.27, "lower_mark_eV": -13.5, "upper_mark_eV": -11.8}, "Pd 4d": {"electrons_per_atom": 9.3, "centre_eV": -3.32, "lower_mark_eV": -4.6, "upper_mark_eV": -2.0}, "Ga 4s": {"electrons_per_atom": 1.4, "centre_eV": -6.03, "lower_mark_eV": -8.1, "upper_mark_eV": -1.4}, "Ga 4p": {"electrons_per_atom": 2.1, "centre_eV": -2.96, "lower_mark_eV": -8.7, "upper_mark_eV": -0.3}, "Ge 4s": {"electrons_per_atom": 1.6, "centre_eV": -8.49, "lower_mark_eV": -9.6, "upper_mark_eV": -2.7}, "Ge 4p": {"electrons_per_atom": 3.0, "centre_eV": -2.78, "lower_mark_eV": -5.4, "upper_mark_eV": -0.4}}, "states_at_the_fermi_level_per_eV_per_atom": 0.66, "mean_states_per_eV_per_atom_in_ranges_from_the_fermi_level": {"−1.5 to 0 eV": 0.51, "−0.3 to 0 eV": 0.6, "0 to 0.3 eV": 0.54, "0 to 1.5 eV": 0.46}, "shares_at_the_fermi_level_percent": {"Ge 4p": 37, "Pd 4d": 20, "Ba 5d": 19, "Ga 4p": 13, "Ge 4s": 2, "Ga 4s": 1, "the rest": 7}, "states_at_the_fermi_level_per_eV_per_atom_of_its_element": {"Ba 5d": 0.64, "Pd 4d": 0.33, "Ga 4s": 0.056, "Ga 4p": 0.86, "Ge 4s": 0.052, "Ge 4p": 0.82}}, "structure": {"cell": {"a": 4.502, "c": 10.408}, "sites": [["Ba", "2g", 0, 0.5, 0.2521], ["Pd", "1a", 0, 0, 0], ["Pd", "1b", 0.5, 0.5, 0], ["Pd", "2g", 0, 0.5, 0.6248], ["Ga", "1c", 0.5, 0.5, 0.5], ["Ge", "1d", 0, 0, 0.5], ["Ge", "2g", 0, 0.5, 0.8837]], "relaxed_in": "r²SCAN", "starting_structure": "a calculated one from the Alexandria database"}, "ground_state": {"method": "r²SCAN", "program": "our DFT code", "energy_above_hull_meV_per_atom": 53, "magnetic_order": "none"}, "notes_on_the_results": {"notes": ["Within 1.5 eV of the Fermi level the density of states, per eV and atom and averaged over about 0.1 eV, is highest (0.66) at the Fermi level. Within 1.5 eV of the Fermi level it is lowest (0.34) at the lower end of that range."]}, "run_times": {"this_property": ["Our DFT code, r²SCAN single point with density of states, 2 runs (10 atoms, 256 k-points, 1,575-point k-mesh for the density of states): 34 to 35 s each on 16 vCPUs (AMD EPYC).", "Of these, the runs added for the analysis of the shells (methods run: r²SCAN) used 9.1 vCPU-minutes.", "Of these, the runs added for the analysis of the Fermi level (methods run: r²SCAN) used 9.3 vCPU-minutes.", "A calculation may also rest on runs that weren't added for it."]}}